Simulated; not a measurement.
{"property": "core-level binding energies and their shifts (XPS)", "surface": "hydroxylated α-Al₂O₃(0001), with 15.3 bridging OH per nm²", "species": "BF3 (boron trifluoride), adsorbed whole. Its B is bonded to 1 O of the surface. It accepts 4 hydrogen bonds.", "structure_from": "r²SCAN+rVV10 in our DFT code relaxed it, after a search with a learned potential. It's the lowest structure found in which the adsorbate stays whole, and its reactions, which may lead lower, weren't searched for. In that functional it lies at -1.59 eV from the clean slab and the free adsorbate.", "series": ["Core levels after adsorption of compounds of B on hydroxylated α-Al₂O₃(0001), with 15.3 bridging OH per nm², changing the ligands", "Core levels after adsorption of the compounds MF3 on hydroxylated α-Al₂O₃(0001), with 15.3 bridging OH per nm², changing the central atom M", "Core levels after adsorption of BF3 on hydroxylated crystalline oxides, changing the oxide", "Core levels after adsorption of BF3 on the metals, nitrides and oxides that meet in selective deposition, changing the surface", "Core levels after adsorption of BF3 on α-Al₂O₃(0001), changing how the surface is ended"], "slab": "The slab was cut from the bulk crystal, with 4 Al–O₃–Al layers, of which the lowest is held. Each outer Al was replaced by three H. Its back is bare and relaxed. Here its cell has 49 Al, 84 O, 21 H, B and 3 F in all, on 1.37 nm², which makes 0.73 of the added species per nm².", "definition": "A binding energy is the energy that takes one electron out of that atom's core shell, with the other electrons relaxed and the nuclei held, as in the main line of an X-ray photoelectron spectrum (XPS). It counts from the clean face's vacuum level, with the substrate's own lines held where they are on the clean face, as spectra are aligned in practice. A measured spectrum counts from the sample's Fermi level, and so lies several eV lower, so it's the distances between the lines here, the substrate's included, that compare with one. A shift is this line less the other, so that a positive one is a higher binding energy. Its initial-state part is the change in the depth of the shell's Kohn–Sham level without a hole, and its final-state part is the rest, which is negative where the hole is better screened. Satellites, multiplets and vibrations are left out.", "method": "Plane-wave PAW DFT in VASP 6.6.1, in r²SCAN, HSE06 and PBEsol, all on that one structure, with a cutoff of 450 eV, real-space projectors, Gaussian smearing of 0.05 eV, the Γ point, and the Coulomb kernel cut off across the vacuum. The PAW files are Al_GW, O, H, B and F. Each energy is the difference of two self-consistent total energies, with and without the hole (ΔSCF). The hole is spherical and has no spin, and the rest of the core is frozen. The runs have no spin. The electron leaves the slab. Our own classical correction turns the thin slab, with a hole in every cell, into a thick solid with one hole. It treats the hole as a charge in a layered dielectric (after Komsa and Pasquarello, Phys. Rev. Lett. 110, 095505, 2013), whose permittivity is the slab's own answer to a field in r²SCAN. With a hole the bands' fillings are held, with few or no empty bands, so VASP's warnings of too few bands and of their order are expected. The energy is minimised until a step gains under 3 meV, or for at most 16 steps (twice, if those still gain over 30), in PBEsol from the ground state's orbitals, and then in each other functional from the last one's. That aims at the state which grows out of the ground state, though where the hole pulls an empty level down, electrons can drift into it. Charges are Bader's, from critic2, and count the hole's own. They're only a rough guide to a shift, since a hole makes its atom's basin swell, and the border between two atoms of one element moves easily. So a species' gain of Bader electrons overstates what the hole draws from the slab, most of all where its atom is bonded to the surface. A bond here is a distance within about 0.4 Å of the sum of two covalent radii.", "scale": "The calculation gives only differences, so each functional is made to match one measured line of each element, which no shift depends on: B 1s at 199.98 eV in BCl3 gas (as given by Beach, 1985); F 1s at 694.31 eV in HF gas (as given by Beach, 1985); O 1s at 539.9 eV in H2O gas (as given by Ozaki et al., 2016); Al 2p3/2 at 72.7 eV from the Fermi level in aluminium (as given by Preobrajenski et al., 2021), with HSE06 made to match r²SCAN on AlCl3 gas instead. ", "known_errors": "Our lab check was on OH, water and small molecules on oxides, half of them on TiO₂. r²SCAN missed 14 measured shifts between two lines of one element in one sample by 0.30 eV on average, or 11% of their mean size (HSE06 by 0.31 eV and PBEsol by 0.29 eV), and by 1.1 at most, and had the right sign in 14 of the 14 of 0.2 eV or more. It missed 4 distances between lines of unlike elements by 0.34 eV on average, or 0.16% (HSE06 by 0.26 eV and PBEsol by 0.53 eV), and by 0.5 at most. That met our own marks. It had no case like this one, with such a species on this sort of substrate, so these values' errors may be larger. The scale of Al is set in a metallic crystal, and carries over to other materials less well. On such scales r²SCAN's binding energies of gases were off from measurements by -0.1 to +0.1 eV for Sn, -1.2 to -0.3 eV for Ti, -1.1 to -0.3 eV for Cr, +0.3 to +0.4 eV for Fe and +0.2 to +0.9 eV for Co (at most 0.3%), and no other element was tested. A distance between such a line and another element's has that error too, and shifts between like compounds should be surer. On the molecules by which we chose the PAW files, r²SCAN's shifts differed on average from those of all-electron PySCF, whose whole core relaxes, by 0.10 eV for B (3%; 5 molecules; 0.12 eV in the final-state part alone), 0.03 eV for F (3%; 8 molecules; 0.01 eV in the final-state part alone), 0.03 eV for O (2%; 8 molecules; 0.05 eV in the final-state part alone) and 0.15 eV for Al (6%; 6 molecules; 0.09 eV in the final-state part alone). In tests on a few insulators and semiconductors, a line moved by 0.03 eV on average and 0.16 at most with the holes twice as far apart, at the same coverage (21 holes, in PBEsol); by 0.03 eV on average and 0.10 at most with a thicker slab (9 holes, in PBEsol); by 0.01 eV on average and 0.08 at most with a finer k-mesh (15 holes, in PBEsol); by 0.03 eV on average and 0.13 at most with a cutoff of 600 eV and exact projectors (9 holes, in r²SCAN). Between our thin slabs of one compound, the distance of the substrate's own lines from each other varies by up to about 0.4 eV (0.7 in SrTiO₃). No shift of a surface species from a free molecule was checked against measurements, and such a one also has the error of the face's vacuum level. The lines are for this coverage, and include the field of the species in the other cells. In three PBEsol tests outside metals, a quarter of the coverage moved a line by 0.14 to 0.37 eV, or 14 to 27% of the species' change to the vacuum level. A line also depends on its structure: bonds 0.02 Å shorter moved one molecule's Hf 4f by 0.22 eV.", "substrate": {"about": "Its own lines are of a hole on one atom near the clean slab's middle, which is only 4 Å under its outermost atoms, moved by their initial-state shifts to the mean of that element's atoms there.", "binding_energy_eV": {"Al 2p3/2": {"r²SCAN": 77.52, "HSE06": 77.42, "PBEsol": 77.28}, "O 1s": {"r²SCAN": 534.24, "HSE06": 534.16, "PBEsol": 534.34}}, "standard_deviation_of_those_atoms'_levels_in_r²SCAN_eV": {"Al": 0.13, "O": 0.04}, "electronic_permittivity_in_the_slab's_middle_in_r²SCAN": 3.1, "change_of_the_vacuum_level_from_the_clean_face's_in_r²SCAN_eV": 0.88}, "lines": [{"line": "B 1s", "atom": "B1", "which_is": "B in BF3, bonded to 3 F, and to O of the surface", "atoms_like_it_with_itself": 1, "bond_lengths_ang": {"F": [1.38, 1.39, 1.4], "surface O": [1.54]}, "height_over_the_clean_face's_outermost_heavy_atom_ang": 1.7, "binding_energy_eV": {"r²SCAN": 198.78, "HSE06": 198.64, "PBEsol": 198.68}, "shifts": [{"from": "free BF3's B bonded to 3 F", "eV": {"r²SCAN": -4.13, "HSE06": -4.21, "PBEsol": -4.07}, "initial-state_part_in_r²SCAN_eV": -1.96, "final-state_part_in_r²SCAN_eV": -2.17}], "in_r²SCAN": {"bader_charge_without_and_with_the_hole_e": [2.46, 2.3], "species'_gain_of_bader_electrons_with_the_hole": 0.44, "correction_for_the_hole's_images_already_included_eV": 2.39}}, {"line": "F 1s", "atom": "F2", "which_is": "F in BF3, bonded to B", "atoms_like_it_with_itself": 3, "bond_lengths_ang": {"B": [1.39]}, "hydrogen_bonds": ["accepted from O, 2.16 Å from the H", "accepted from O, 2.18 Å from the H"], "height_over_the_clean_face's_outermost_heavy_atom_ang": 2.2, "binding_energy_eV": {"r²SCAN": 690.58, "HSE06": 690.5, "PBEsol": 690.58}, "shifts": [{"from": "free BF3's F bonded to B", "eV": {"r²SCAN": -4.22, "HSE06": -4.31, "PBEsol": -4.2}, "initial-state_part_in_r²SCAN_eV": -2.66, "final-state_part_in_r²SCAN_eV": -1.56}], "in_r²SCAN": {"bader_charge_without_and_with_the_hole_e": [-0.85, -0.02], "species'_gain_of_bader_electrons_with_the_hole": 0.11, "range_of_the_like_atoms'_initial-state_shifts_from_this_one_eV": [-0.09, 0.23], "correction_for_the_hole's_images_already_included_eV": 2.44}}, {"line": "O 1s", "atom": "O3", "which_is": "surface O bonded to H and 2 Al, and to B of the species", "atoms_like_it_with_itself": 1, "bond_lengths_ang": {"H": [0.99], "Al": [1.93, 2.26], "species B": [1.54]}, "hydrogen_bonds": ["donated to O, 1.92 Å from the H", "donated to O, 2.06 Å from the H"], "height_over_the_clean_face's_outermost_heavy_atom_ang": 0.2, "binding_energy_eV": {"r²SCAN": 537.23, "HSE06": 537.19, "PBEsol": 537.17}, "shifts": [{"from": "the substrate's own line", "eV": {"r²SCAN": 2.99, "HSE06": 3.03, "PBEsol": 2.83}, "initial-state_part_in_r²SCAN_eV": 2.23, "final-state_part_in_r²SCAN_eV": 0.76}], "in_r²SCAN": {"bader_charge_without_and_with_the_hole_e": [-1.55, -0.95], "correction_for_the_hole's_images_already_included_eV": 2.22}}], "agreement_of_the_functionals": {"shifts_whose_sign_they_agree_on": 3, "shifts_whose_sign_they_disagree_on": 0, "their_mean_span": "0.15 eV, or 4% of the shifts' mean size"}, "clean_face's_top_atoms'_binding_energies_in_r²SCAN_eV": ["O bonded to H and 2 Al, 0.0 Å deep: 535.89", "O bonded to 4 Al, 2.2 Å deep: 534.48"], "structure": {"about": "In Å, with z along the outward normal. The atoms with lines are numbered, and the rest of the species and the slab's nearest atoms follow.", "cell_ang": [[12.576, 0.0, 0.0], [-6.288, 10.891, 0.0], [0.0, 0.0, 19.0]], "atoms": ["B1 0.00 0.00 0.00", "F2 0.31 -1.28 0.44", "O3 0.05 0.03 -1.54", "F -1.29 0.36 0.41", "F 0.92 0.92 0.46", "H 0.81 0.64 -1.74", "H -2.49 -0.16 -0.88", "Al 0.31 -1.54 -2.64", "H -1.61 1.81 -0.85", "H -0.52 -2.79 -0.85", "H 1.96 -1.85 -0.86", "H 1.13 2.69 -0.86", "Al -1.56 0.59 -3.01", "H 2.94 0.30 -0.85", "O -1.73 2.02 -1.78", "O -2.65 -0.39 -1.80", "O 1.84 -1.99 -1.80", "O 2.73 0.50 -1.76", "O 1.40 -0.54 -3.84", "O -1.07 -1.01 -3.84", "O -0.84 -2.60 -1.74", "O 0.94 2.69 -1.80", "O -0.32 1.69 -3.86", "Al -0.60 3.17 -2.60", "Al 3.02 -1.00 -2.93", "Al 1.20 1.09 -4.73"]}, "run_times": ["the ground state of a slab in VASP, in PBEsol and then r²SCAN and then HSE06, with its answer to a field (158 atoms): 1,541 s on 16 vCPUs (AMD EPYC).", "a core hole of a slab in VASP, in PBEsol and then r²SCAN and then HSE06, 3 runs (158 atoms): 810 to 950 s each on 16 vCPUs (AMD EPYC, Intel Xeon)."]}